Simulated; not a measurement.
{"formula": "Ca3VCl8", "space_group": "R-3m", "property": "one free layer's structure and bands, and the energy to peel it off the crystal", "method": {"name": "r²SCAN+U+rVV10 (U = 1 eV on V), with HSE06 for the gap that is marked so", "program": "dft", "known_error": "Layers with moments or a Hubbard U are all but untested against measurement, and in our tests of r²SCAN+rVV10 on others its exfoliation energies lay within the wide scatter of measurements for three crystals and 35% under the one measurement for a fourth, the gaps of 11 monolayers were on average a fifth narrower than tunnelling spectra give on a substrate (which itself narrows them), and the ionisation energies of three dichalcogenides were within 0.15 eV of the usual values on a substrate, so that with the narrow gaps their affinities came out 0.4 to 0.6 eV too large, while wide-gap BN's ionisation energy was 1.5 eV too small. Those tests were all without HSE06."}, "notes": ["The gap is called direct or indirect in the zone of the layer's magnetic cell.", "The layer's gap and levels depend on the Hubbard U, and on the program: in our tests on three such layers, two programs' gaps differed by 0.03 to 0.5 eV.", "The layer's values leave out spin–orbit coupling.", "The free layer keeps the order of spins that it has within the crystal, and no other was tried.", "The shortest contact between the crystal's layers is Cl–Cl.", "The layer was relaxed with about 14 Å of vacuum between its images, keeping its symmetry, and wasn't tested for distortions or unstable vibrations. Its cell is converged to about 0.3% by its stress, with any steps made between relaxations in fixed cells.", "The space group and the ground state are the bulk crystal's, as are the sizes of the errors in the later notes, though their warnings about the method hold for the layer too.", "The remaining notes are on the crystal's structure and ground state.", "In our tests on five chlorides and bromides, the gap in r²SCAN with a U was up to 1.5 eV too narrow.", "r²SCAN+U+rVV10 can choose the wrong magnetic order, or give one to a crystal that really has none."], "caution": "Some of these results are doubtful; see the notes after them.", "structure": {"free_layer": {"layer_group_in_its_standard_setting": "p-3m1", "cell": {"a": 7.886, "b": 13.659, "gamma": 90.0}, "columns": ["element", "x", "y", "height_Å", "moment_within_its_sphere_μB"], "atoms": [["Ca", 0.0, 0.5, 0.0, 0.0], ["Ca", 0.25, 0.25, 0.0, 0.0], ["Ca", 0.25, 0.75, 0.0, 0.0], ["Ca", 0.5, 0.0, 0.0, 0.0], ["Ca", 0.75, 0.25, 0.0, 0.0], ["Ca", 0.75, 0.75, 0.0, 0.0], ["V", 0.0, 0.0, 0.0, -2.53], ["V", 0.5, 0.5, 0.0, 2.53], ["Cl", 0.0, 0.3333, -1.454, 0.0], ["Cl", 0.5, 0.8333, -1.454, 0.0], ["Cl", 0.0, 0.8448, -1.395, 0.0], ["Cl", 0.2329, 0.0776, -1.395, 0.0], ["Cl", 0.2671, 0.5776, -1.395, 0.0], ["Cl", 0.5, 0.3448, -1.395, 0.0], ["Cl", 0.7329, 0.5776, -1.395, 0.0], ["Cl", 0.7671, 0.0776, -1.395, 0.0], ["Cl", 0.0, 0.1553, 1.395, 0.0], ["Cl", 0.2329, 0.9224, 1.395, 0.0], ["Cl", 0.2671, 0.4224, 1.395, 0.0], ["Cl", 0.5, 0.6552, 1.395, 0.0], ["Cl", 0.7329, 0.4224, 1.395, 0.0], ["Cl", 0.7671, 0.9224, 1.395, 0.0], ["Cl", 0.0, 0.6667, 1.454, 0.0], ["Cl", 0.5, 0.1667, 1.454, 0.0]], "relaxed_in": "r²SCAN+U+rVV10 (U = 1 eV on V)"}, "bulk_crystal": {"cell": {"a": 7.927, "c": 17.194}, "sites": [["Ca", "9d", 0.5, 0, 0.5], ["V", "3b", 0, 0, 0.5], ["Cl", "6c", 0, 0, 0.2489], ["Cl", "18h", 0.1552, 0.8448, 0.5805]], "relaxed_in": "r²SCAN+U+rVV10 (U = 1 eV on V)", "starting_structure": "a calculated one from the Alexandria database"}}, "values": {"exfoliation_energy_meV_per_Å2": 10.6, "exfoliation_energy_meV_per_atom": 48, "layer_band_gap_eV": 3.42, "layer_gap_is_direct": true, "layer_valence_top_at": "S", "layer_conduction_bottom_at": "S", "layer_band_gap_hse06_eV": 4.51, "layer_ionisation_energy_eV": 6.19, "layer_electron_affinity_eV": 2.77, "layer_magnetic_order": "antiferromagnetic", "layer_thickness_between_outermost_nuclei_Å": 2.91, "layer_strain_when_freed_percent": -0.5, "layer_spacing_in_the_crystal_Å": 5.73, "shortest_contact_between_layers_Å": 3.62}, "ground_state": {"method": "r²SCAN+U+rVV10", "program": "dft", "energy_above_hull_meV_per_atom": 41, "magnetic_order": "antiferromagnetic", "kind_of_order_is_decided_in_this_method": false}, "notes_on_the_results": {"notes": ["Where the edges lie is less sure than the gap, since other valleys may come close.", "In HSE06, by the DFT code, at the same positions and without spin–orbit coupling, the layer's gap is 4.51 eV. The crystal's gap in HSE06 is 4.35 eV.", "The cell given is the layer's magnetic one, with 2 times the area of its chemical cell.", "The remaining notes are on the crystal's structure and ground state.", "The magnetic order is undecided, since the lowest states are too close to rank with confidence. The spins lie 7.3 Å or more apart and hardly couple, so they would be paramagnetic at all but the lowest temperatures.", "The gap depends on the order: in r²SCAN+U+rVV10 and on the same k-points, another state, with a net moment of 3.0 μB per formula unit, has a gap that is 0.10 eV narrower."]}, "run_times": {"this_property": ["r²SCAN+U+rVV10 single point, 14 runs (24 atoms, spin-polarised): from 8 s (30 k-points) to 33 s (6 k-points, cell with vacuum) on 16 vCPUs, summing to 4.4 min.", "r²SCAN+U+rVV10 relaxation in a fixed cell, 4 runs (24 atoms, 6 k-points, spin-polarised, cell with vacuum, 4 steps): 26 to 38 s each on 16 vCPUs (Intel Xeon), summing to 2.1 min.", "r²SCAN+U+rVV10 single point with band energies, 3 runs (24 atoms, 6 k-points, spin-polarised, cell with vacuum): from 2.3 min (bands at 36 k-points) to 4.1 min (bands at 60 k-points) on 16 vCPUs (Intel Xeon), summing to 9.1 min.", "HSE06 single point with band energies (24 atoms, 4 k-points, bands at 3 k-points, spin-polarised, cell with vacuum): 1.9 min on 32 vCPUs (Intel Xeon).", "HSE06 single point with band energies (24 atoms, 12 k-points, bands at 2 k-points, spin-polarised): 94 s on 16 vCPUs (Intel Xeon).", "Together these used 5.6 vCPU-hours."]}}